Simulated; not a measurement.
{"property": "XPS core-level shifts at a defect", "host": "zinc-blende InP", "formula": "InP", "space_group": "F-43m", "defect": "Cu on a site of In", "symbol": "Cu_In(-2)", "charge": -2, "series": ["Core-level shifts of the host's atoms around a guest on a site of In in zinc-blende InP"], "method": "Every value is calculated by DFT, and not measured, in the plane-wave PAW program VASP 6.6.1. The cell has 216 sites, on a lattice from r²SCAN in our DFT code, with one mean-value k-point, a cutoff of 320 eV, a finer grid for the density than usual and the PAW files Cu, In and P_GW. The In that gets a hole has In_d instead, whose d shell is in the valence, both with the hole and without, but not in the relaxation or the table of atoms. The start is the lowest state of this charge in an earlier search of many sites, shapes and spins, in r²SCAN and HSE06. Its relaxation is in the meta-GGA r²SCAN, as a closed shell. That state's bonds, charges and core levels are used to choose at most three atoms, within 5.5 Å of the defect. On that structure, r²SCAN, the screened hybrid HSE06 and the GGA PBEsol give each one's binding energy as the difference of two total energies (ΔSCF), without and with a whole core hole. Its electron leaves the cell, the valence electrons relax, and the atoms and the other core electrons are held. The hole has no spin, and there is no spin–orbit coupling. Such an energy holds a constant of the PAW file, so only its shift is given, from a reference in the same supercell. Our own code aligns each cell with the perfect one by its far atoms' core levels, and takes out the potential of a charged defect's images, as Kumagai and Oba's point charges (Phys. Rev. B 89, 195205) in the crystal's calculated static permittivity. Bader charges are from critic2, with the smooth valence density summed in the whole density's basins, so they can differ from all-electron ones. The warm-ups start from neutral atoms' density, which in a charged cell draws a harmless warning from VASP's mixer (BRMIX).", "definitions": "A positive shift is to a higher binding energy. It's that between two peaks of one sample, with one Fermi level, in the limit of few defects. A defect that moves the Fermi level also moves all the peaks together, which isn't counted. A charged defect's own potential is counted, with no screening by free carriers or by a nearby defect of the other sign. The initial-state part is from the Kohn–Sham core level in the ground state, and the screening part is the rest, which is negative where the electrons screen the hole better than at the reference. The final state is the one that an SCF with a closed shell reached, and there are no satellites, widths or intensities. Few atoms lie beside a dilute defect, so a shift doesn't show that its peak could be seen. A small v is a vacancy.", "lab_check": "This method missed its lab check, whose mark was a mean miss of 25%. On 36 shifts of a host's atom with one or two known bonds changed, r²SCAN's mean miss was 0.63 eV, or 56% of the measured shifts' mean size (59% in HSE06 and 52% in PBEsol). Of the 34 that were measured at 0.3 eV or more, it gave 33 the right sign and 1 almost no shift, but it gave the smaller shift of Si–H in silicon the wrong sign. All are lines of O, C, Si, Ge or As, so no metal's line was checked, and none was measured at a lone defect in a bulk crystal. They are of the same bond at a surface, at an interface or in a film, where its strain, screening and charge differ. Our shift was too large in 13 of the 14 where our defect was charged (mostly O–H), and too small in 15 of the 22 where it was neutral. On 6 shifts between two forms of a guest, mostly in heavily doped or implanted samples, r²SCAN's mean miss was 2.55 eV (89%), with every sign right. Most of that miss is from two shifts in SiO₂ between forms of opposite charge, which it made about 2.5 times too large.", "known_error": "In our tests in r²SCAN, a cell about twice as large moved 35 shifts at 16 charged defects by a mean 0.02 eV (1.5% of their mean size) and at most 0.08, and 12 shifts at 6 neutral ones by a mean 0.04 eV (6%) and at most 0.15, at a deep defect in silicon. A cutoff of 600 eV with harder PAW files for the light elements moved 20 shifts by a mean 0.01 eV (0.7%). Like atoms' core levels in the perfect cells differ by up to 0.04 eV, and mostly by under 0.01, so a shift of under 0.1 eV means little. Searching 47 defects again, with three times the random moves, found a state that was over 0.1 eV lower at 5 of their 154 stable charges (3%), all in oxides.", "notes": ["Cu's own line isn't given, as this defect is the reference for Cu's other forms in this crystal.", "With one k-point, atoms that should be alike beside a deep defect in silicon can differ in their places and shifts, and the most shifted of them is the one given. This host's narrow gap probably gives it the same error.", "In our tests on a few gas molecules, the frozen core of this PAW file for P made P 2p shifts about 8% larger than all-electron ΔSCF's in PySCF."], "lines": [{"line": "P 2p", "atom": "P4", "which": "the P whose bonds the defect changes most, or one of several such, which is on or near a site of its own, 2.3 Å from the nearest part of the defect", "neighbours_in_r²SCAN": "1 Cu at 2.30 Å and 3 In at 2.53 to 2.54 Å", "Bader_charge_in_r²SCAN_e": -0.74, "against": "the line of P in the perfect crystal", "shift_eV": {"r²SCAN": -0.73, "HSE06": -0.78, "PBEsol": -0.66}, "agreement_between_methods": "The three methods agree on the sign. They span 0.12 eV, or 17% of their mean size.", "parts_in_r²SCAN_eV": {"initial_state": -0.74, "screening": 0.01}, "alignment_and_images_included_in_r²SCAN_eV": -0.36, "reference_sites_in_r²SCAN": [{"neighbours": "4 In at 2.56 Å", "Bader_charge_e": -0.84}]}, {"line": "In 3d", "atom": "In12", "which": "of the In at and around the defect, the one with the largest initial-state shift, which is on or near a site of its own, 4.1 Å from the nearest part of the defect", "neighbours_in_r²SCAN": "4 P at 2.53 to 2.59 Å", "Bader_charge_in_r²SCAN_e": 0.82, "against": "the line of In in the perfect crystal", "shift_eV": {"r²SCAN": -0.59, "HSE06": -0.6, "PBEsol": -0.55}, "agreement_between_methods": "The three methods agree on the sign. They span 0.05 eV, or 9% of their mean size.", "parts_in_r²SCAN_eV": {"initial_state": -0.57, "screening": -0.02}, "alignment_and_images_included_in_r²SCAN_eV": -0.36, "reference_sites_in_r²SCAN": [{"neighbours": "4 P at 2.56 Å", "Bader_charge_e": 0.84}]}], "structure_in_r²SCAN": {"shape": "One Cu lies on a 4-fold site of In, with 4 P at 2.30 Å.", "largest_force_eV_per_Å": 0.03, "triplet_above_the_closed_shell_at_this_structure_and_k_point_eV": 1.39, "nearest_and_most_shifted_atoms": {"columns": "atom, x, y and z (Å from the defect's middle), Bader charge (e), and initial-state shift (eV; In 3d and P 2p) from its own site in the perfect crystal, or for one of the defect's own atoms from its reference. The initial-state shifts of In are rough here, with the d shell frozen, which has moved them by up to 0.6 eV, or more than their size", "rows": ["Cu1 0.000 0.000 0.000 +0.27 –", "P2 -1.329 1.327 -1.325 -0.73 -0.73", "P3 1.324 -1.327 -1.333 -0.74 -0.74", "P4 1.324 1.334 1.329 -0.74 -0.74", "P5 -1.336 -1.326 1.328 -0.74 -0.74", "In6 2.874 -2.878 -0.058 +0.82 -0.55", "In7 2.873 0.059 2.881 +0.82 -0.55", "In8 -0.060 2.880 -2.877 +0.82 -0.55", "In9 -2.882 0.056 -2.876 +0.82 -0.55", "In10 2.878 -0.057 -2.881 +0.82 -0.55", "In11 -0.064 -2.877 2.881 +0.82 -0.55", "In12 2.878 2.883 0.059 +0.82 -0.55", "In13 0.052 -2.881 -2.880 +0.82 -0.55", "In14 -2.883 2.879 -0.055 +0.82 -0.55", "In15 0.052 2.880 2.883 +0.82 -0.55", "In16 -2.886 -2.881 0.060 +0.82 -0.55"]}, "primitive_cell_Å": ["2.9534 -2.9534 0.0000", "-2.9534 0.0000 -2.9533", "2.9534 2.9534 0.0000"], "supercell_matrix": [[-3, -6, -3], [-3, 0, 3], [-3, 0, -3]], "nearest_image_Å": 17.7}, "run_times": ["r²SCAN relaxation in VASP, with core levels and a triplet's single point (216 atoms): 1,173 s on 16 vCPUs (AMD EPYC).", "r²SCAN relaxation of the perfect cell in VASP, with core levels (216 atoms): 807 s on 16 vCPUs (AMD EPYC).", "r²SCAN single point in VASP, and its Bader charges in critic2, 2 runs (216 atoms): 887 to 967 s each on 16 vCPUs (AMD EPYC).", "r²SCAN single points without a core hole and with each, in VASP, from a semilocal warm-up, 4 runs (216 atoms): 633 to 1,560 s each on 16 vCPUs (AMD EPYC).", "HSE06 single point without a core hole, in VASP, from a semilocal warm-up, 4 runs (216 atoms): 1,865 to 2,209 s each on 16 vCPUs (AMD EPYC).", "HSE06 single point with a core hole, in VASP, from a semilocal warm-up, 4 runs (216 atoms): 2,420 to 3,229 s each on 16 vCPUs (AMD EPYC, Intel Xeon).", "PBEsol single points without a core hole and with each, in VASP, from a semilocal warm-up, 4 runs (216 atoms): 268 to 920 s each on 16 vCPUs (AMD EPYC, Intel Xeon).", "PBEsol single point without a core hole, in VASP, from a semilocal warm-up (216 atoms): 192 s on 16 vCPUs (AMD EPYC)."]}